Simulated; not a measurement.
{"formula": "PtAlO4", "space_group": "I4_1md", "property": "dielectric response", "method": {"name": "PBEsol+U (U = 2.5 eV on Pt) perturbation theory, at 0 K", "program": "dft", "known_error": "In our tests of PBEsol on magnetic insulators, nearly all with a U, the electronic permittivity was typically 17% above the measured one (17 crystals, whose mean errors ran from 5 to 40%), and the static one typically 15% off, mostly too high, and at worst by about 43% (19, many measured at room temperature), but no tested crystal had a moment on a 4d or 5d metal."}, "notes": ["HSE06, or a U, can also open a gap in a crystal that is really a metal, and an insulator's response then doesn't apply to it.", "The remaining notes are on the crystal's structure and ground state.", "Without a U, r²SCAN can turn an insulating oxide or halide with moments into a metal.", "r²SCAN can give a metal moments that are too large, or that the real one lacks, and can choose the wrong order."], "caution": "Some of these results are doubtful; see the notes after them.", "structure": {"cell": {"a": 6.286, "c": 5.988}, "sites": [["Pt", "4a", 0, 0, 0], ["Al", "4a", 0, 0, 0.4851], ["O", "8b", 0, 0.3013, 0.5044], ["O", "8b", 0, 0.3084, 0.9866]], "relaxed_in": "r²SCAN", "starting_structure": "a calculated one from the Open Quantum Materials Database"}, "values": {"static_permittivity": null, "electronic_permittivity": null, "ionic_permittivity": null, "refractive_index": null, "principal_refractive_indices": null, "birefringence": null, "reflectance_below_the_gap": null, "electronic_polarisability_Å3_per_formula_unit": null, "static_permittivity_tensor": null, "electronic_permittivity_tensor": null, "born_charges_e": null, "infrared_active_frequencies_cm-1": null, "permittivity_that_each_adds": null, "other_optical_frequencies_cm-1": null, "highest_polar_longitudinal_frequency_cm-1": null}, "ground_state": {"method": "r²SCAN", "program": "dft", "energy_above_hull_meV_per_atom": 13, "magnetic_order": "ferromagnetic"}, "notes_on_the_results": {"notes": ["No permittivity is given. In r²SCAN the gap is under 0.3 eV, so the crystal was relaxed again in PBEsol+U, with a U of 2.5 eV on Pt. These results are for that crystal, and the structure that is given is the one from which it began. The new cell is 0.2% larger. In PBEsol+U the crystal has no gap, so it screens a steady field completely.", "The crystal has no gap in r²SCAN, and a separate run found one of 0.27 eV in HSE06. That gap is without spin–orbit coupling, which could narrow or close it."]}, "run_times": {"this_property": ["PBEsol+U single point, 13 runs (12 atoms, spin-polarised): from 7 s (45 k-points, light settings) to 32 s (9×9×9 k-mesh) on 4 vCPUs (AMD EPYC), summing to 2.5 min.", "PBEsol+U search for the lowest filling of the orbitals, 2 runs (12 atoms, 3×3×3 k-mesh, spin-polarised, light settings): 5 to 7 s each on 4 vCPUs (AMD EPYC).", "PBEsol+U relaxation (12 atoms, 7×7×7 k-mesh, spin-polarised, 5 steps): 13 s on 16 vCPUs (AMD EPYC).", "PBEsol+U single point with band energies, 2 runs (12 atoms, 9×9×9 k-mesh, spin-polarised): 21 s (bands at 163 k-points) and 28 s (bands at 573 k-points) on 16 vCPUs (AMD EPYC).", "PBEsol+U single point with band energies, 2 runs (12 atoms, 9×9×9 k-mesh, spin-polarised): 26 s (bands at 10 k-points) and 26 s (bands at 6 k-points) on 4 vCPUs (AMD EPYC).", "Together these used 31 vCPU-minutes."]}}